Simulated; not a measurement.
{"formula": "CoBr2", "space_group": "P-3m1", "property": "the band gap in LAK, TASK, mTASK or HLE17, semilocal stand-ins for a hybrid", "method": {"name": "a meta-GGA made for gaps, starting from the crystal as relaxed in r²SCAN+U+rVV10 (U = 2.3 eV on Co)", "program": "VASP 6.6.1", "settings": {"functional": "LAK"}, "run_in": "LAK", "in_general": "Each meta-GGA is self-consistent on the ground state's structure and magnetic order, without spin–orbit coupling. Against measured gaps, our mean signed errors for s–p semiconductors and for insulators over 4.5 eV were: TASK +0.1 and −0.5 eV, mTASK +0.4 and +0.5, LAK −0.2 and −2.4, HLE17 −0.3 and −1.7, and r²SCAN −0.6 and −2.5. All were low for oxides with empty d shells, and TASK averaged −0.7 in oxides and fluorides. VASP gives the levels, and our own scripts find the band edges. Any check in GPAW calls Libxc through a wrapper of our own for LAK and HLE17, and makes some of its PAW files afresh."}, "values": {"band_gap_in_LAK_in_eV": 1.74, "excess_of_the_least_direct_gap_over_the_band_gap_in_LAK_in_eV": 0.06}, "structure": {"cell": {"a": 3.745, "c": 6.101}, "sites": [["Co", "1a", 0, 0, 0], ["Br", "2d", "1/3", "2/3", 0.2356]], "relaxed_in": "r²SCAN+U+rVV10 (U = 2.3 eV on Co)", "starting_structure": "a calculated one from the Materials Project"}, "notes_on_the_results": {"notes": ["Band gap in LAK, by VASP, on the structure and in the magnetic order that r²SCAN+U+rVV10 gave: 1.74 eV, indirect. The least direct gap is 1.80 eV. That is in the zone of the magnetic cell, which is twice as large as the crystal's primitive cell and folds its bands. It has no U, but was started by a run in r²SCAN with one, in the ground state's filling of the d orbitals, and kept that filling.", "Band gap in r²SCAN+U+rVV10 itself, by our DFT code in the ground state: 2.66 eV, direct.", "Moments within atomic spheres in LAK: Co 2.61 μB (r²SCAN+U+rVV10 has 2.66)."]}, "run_times": {"this_calculation": ["VASP, LAK ground state and band-edge search, including its r²SCAN+U start (6 atoms, 72 k-points, spin-polarised): 3.1 min on 16 vCPUs (AMD EPYC)."]}}